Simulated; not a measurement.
{"formula": "HfZrTiPd4As4", "space_group": "Pm", "property": "electric field gradients and quadrupole couplings", "method": {"name": "r²SCAN", "program": "dft", "known_error": "In our tests on 74 crystals, 83 quadrupole couplings of various elements lay typically 10% from the measured ones, and within 25% four times in five, though small ones can be far off."}, "notes": ["The gradients are for atoms at rest. Vzz is the tensor's principal value of largest size. A coupling is the size of eQVzz/h, for the isotope's tabulated quadrupole moment Q (Stone, IAEA, INDC(NDS)-0833, 2021). A site's number counts its element's sites in the structure's order.", "Spin–orbit coupling is left out, which can move the gradients at and beside Hf. In our tests it moved some heavy elements' by next to nothing, and Bi's in Bi₂Se₃ by over half."], "caution": "Some of these results are doubtful; see the notes after them.", "structure": {"cell": {"a": 6.499, "b": 3.876, "c": 7.664, "beta": 90.69}, "sites": [["Hf", "1a", 0, 0, 0], ["Zr", "1b", 0.0857, 0.5, 0.3809], ["Ti", "1a", 0.5048, 0, 0.8724], ["Pd", "1a", 0.4016, 0, 0.2582], ["Pd", "1a", 0.9081, 0, 0.6312], ["Pd", "1b", 0.1798, 0.5, 0.7526], ["Pd", "1b", 0.6935, 0.5, 0.1263], ["As", "1a", 0.328, 0, 0.576], ["As", "1a", 0.797, 0, 0.3168], ["As", "1b", 0.2947, 0.5, 0.062], ["As", "1b", 0.7613, 0.5, 0.8041]], "relaxed_in": "r²SCAN", "starting_structure": "a calculated one from the Open Quantum Materials Database"}, "values": {"sites": {"Hf": {"Vzz_1e21_V_per_m2": -8.42, "asymmetry": 0.24, "isotope": "177Hf", "quadrupole_coupling_size_MHz": 686, "highest_NQR_line_MHz": 146}, "Zr": {"Vzz_1e21_V_per_m2": 4.58, "asymmetry": 0.81, "isotope": "91Zr", "quadrupole_coupling_size_MHz": 19.5, "highest_NQR_line_MHz": 5.32}, "Ti": {"Vzz_1e21_V_per_m2": -1.98, "asymmetry": 0.28, "isotope": "49Ti", "quadrupole_coupling_size_MHz": 11.8, "highest_NQR_line_MHz": 2.51}, "Pd1": {"Vzz_1e21_V_per_m2": null}, "Pd2": {"Vzz_1e21_V_per_m2": null}, "Pd3": {"Vzz_1e21_V_per_m2": null}, "Pd4": {"Vzz_1e21_V_per_m2": null}, "As1": {"Vzz_1e21_V_per_m2": 14.5, "asymmetry": 0.78, "Vzz_axis": "at 47° to its shortest bond (to Pd)", "isotope": "75As", "quadrupole_coupling_size_MHz": 109, "highest_NQR_line_MHz": 59.7}, "As2": {"Vzz_1e21_V_per_m2": -1.92, "asymmetry": 0.99, "isotope": "75As", "quadrupole_coupling_size_MHz": 14.4, "highest_NQR_line_MHz": 8.31}, "As3": {"Vzz_1e21_V_per_m2": 4.76, "asymmetry": 0.56, "Vzz_axis": "at 17° to its shortest bond (to Pd)", "isotope": "75As", "quadrupole_coupling_size_MHz": 35.8, "highest_NQR_line_MHz": 18.8}, "As4": {"Vzz_1e21_V_per_m2": 9.64, "asymmetry": 0.29, "Vzz_axis": "towards a neighbouring Pd", "isotope": "75As", "quadrupole_coupling_size_MHz": 72.5, "highest_NQR_line_MHz": 36.7}}}, "ground_state": {"method": "r²SCAN", "program": "dft", "energy_above_hull_meV_per_atom": 7, "magnetic_order": "none"}, "notes_on_the_results": {"notes": ["In 10²¹ V/m², Vzz comes out as −2.89 (asymmetry 0.32) at Pd1, −2.92 (asymmetry 0.45) at Pd2, +2.89 (asymmetry 0.27) at Pd3 and +1.27 (asymmetry 0.18) at Pd4. That isn't given as a value, since it's what is left of large parts that cancel, on which our codes have disagreed.", "By Löwdin's projections, As1's p orbital along the axis of Vzz holds 1.15 electrons, and the two across it 1.30 each on average; As3's p orbital along the axis of Vzz holds 1.28 electrons, and the two across it 1.31 each on average; As4's p orbital along the axis of Vzz holds 1.20 electrons, and the two across it 1.30 each on average. These counts move charge from anions to cations, so they compare only between sites with like neighbours, and to about 0.03 electron. In our tests an imbalance of under 0.2 electron followed the gradient poorly.", "At Hf, Zr and Ti, a coarser mesh of k-points may change the gradient by up to a quarter, or by 0.04 × 10²¹ V/m² where it is small.", "Where the asymmetry is near 1, Vzz's sign and axis say little.", "The remaining notes are on the crystal's structure and ground state.", "The ground state's bands, in r²SCAN, touch or overlap only slightly, and that functional can close a real gap."]}, "run_times": {"this_property": ["r²SCAN single point with electric field gradients, 2 runs (11 atoms): 27 s (448 k-points) and 29 s (924 k-points) on 16 vCPUs (AMD EPYC).", "r²SCAN single point (11 atoms, 448 k-points): 37 s on 16 vCPUs (AMD EPYC).", "Together these used 25 vCPU-minutes."]}}